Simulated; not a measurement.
{"formula": "CaZn2(O2)(PO4)2", "space_group": "C2/c", "property": "orbital make-up of the electronic states", "method": {"name": "r²SCAN, with Löwdin's projections of the states", "program": "our DFT code", "known_error": "In our tests on 61 crystals, our DFT code and VASP agreed within 0.05 eV on a centre and 1 point on a share nine times in ten, but another choice of orbitals often changes a share by 10 to 60% of itself, and typically moves a centre by 0.1 eV, or by 0.3 for an early metal's d and 0.7 for a metal's p."}, "notes": ["Our DFT code projects the states on free atoms' orbitals, made orthogonal by Löwdin's method, and our own script averages over energy, so counts and shares are approximate.", "A shell's centre is the mean energy of the middle 80% of its filled states, over all its element's atoms, and its marks are the means around their 10% and 90% points. Its count includes its share of the bonds, so a formally empty shell has one too.", "What a shell has below the lowest energy that is counted, as in the 2s bands of N, O and F, is left out, so its count can be short.", "In our tests against measurement (in arXiv:1505.05245 and arXiv:2007.11150), r²SCAN put the d states of Zn and Cd 1.6 to 3.2 eV too high.", "Energies are from the valence-band top, and states are counted down to −12 eV, or −17 for Zn 3d. A shell may have gaps between its marks, so its centre is a mean and needn't be a level. Weight in a distant band can pull a mark far out, and the centre too.", "The shares of the highest filled and the lowest empty state are means over any states that are degenerate with them. Those within 0.3 eV can differ, since a flatter band nearby can outweigh that state.", "The rest of the states lies in shells that aren't named, such as most elements' outer s, or in no orbital, as between the atoms. Most metals' empty p shells aren't projected on, so their neighbours' counts and shares take in part of that weight.", "The empty d shell of Ca is projected on for the shares, and not for the counts.", "The d shell of Ca is wide enough to take in part of the neighbours' states, so its weight in the filled states can be too high.", "The remaining notes are on the crystal's structure and ground state.", "Where the moments lie on non-metals, the gap in r²SCAN can be far narrower than a hybrid functional's.", "r²SCAN can choose the wrong magnetic order, or give one to a crystal that really has none."], "values": {"filled_shells": {"Zn 3d": {"electrons_per_atom": 9.9, "centre_eV": -3.91, "lower_mark_eV": -5.5, "upper_mark_eV": -1.9}, "P 3p": {"electrons_per_atom": 1.0, "centre_eV": -4.86, "lower_mark_eV": -6.2, "upper_mark_eV": -2.3}, "O 2p": {"electrons_per_atom": 4.9, "centre_eV": -3.09, "lower_mark_eV": -7.2, "upper_mark_eV": -0.4}}, "shares_within_0.3_eV_of_the_valence_band_top_percent": {"O 2p": 89, "Zn 3d": 9, "Ca 3d": 1, "the rest": 1}, "shares_within_0.3_eV_of_the_conduction_band_bottom_percent": {"O 2p": 97, "Ca 3d": 1, "the rest": 2}, "shares_of_the_highest_filled_state_percent": {"O 2p": 88, "Zn 3d": 10, "the rest": 1}, "shares_of_the_lowest_empty_state_percent": {"O 2p": 96, "Ca 3d": 2, "the rest": 2}}, "structure": {"cell": {"a": 17.415, "b": 7.445, "c": 6.649, "beta": 109.12}, "sites": [["Ca", "4e", 0, 0.1209, 0.25], ["Zn", "8f", 0.2132, 0.4906, 0.4694], ["P", "8f", 0.1489, 0.1777, 0.6705], ["O", "8f", 0.0221, 0.4388, 0.0417], ["O", "8f", 0.0737, 0.0585, 0.6099], ["O", "8f", 0.1447, 0.2833, 0.4662], ["O", "8f", 0.1519, 0.2983, 0.857], ["O", "8f", 0.2275, 0.0576, 0.7322]], "relaxed_in": "r²SCAN", "starting_structure": "a calculated one from the Alexandria database"}, "ground_state": {"method": "r²SCAN", "program": "our DFT code", "energy_above_hull_meV_per_atom": 36, "magnetic_order": "antiferromagnetic"}, "run_times": {"this_property": ["Our DFT code, r²SCAN single point with density of states, 2 runs (30 atoms, 4×4×4 k-mesh, 576-point k-mesh for the density of states, spin-polarised): 3.5 to 4.2 min each on 16 vCPUs (AMD EPYC).", "Of these, the runs added for the analysis of the shells (methods run: r²SCAN) used 68 vCPU-minutes.", "Of these, the runs added for the analysis of the band edges (methods run: r²SCAN) used 57 vCPU-minutes.", "A calculation may also rest on runs that weren't added for it."]}}